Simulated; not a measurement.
{"formula": "Ca2LaAl", "space_group": "P4mm", "property": "relaxed structure and formation energy", "method": {"name": "r²SCAN", "program": "dft", "known_error": "On alloys and other crystals with few anions or none in our tests, it missed measured formation enthalpies by 0.05 eV per atom and volumes by 1.5% on average. Its competing phases and elements may have used any of our builds. Put on one zero, their energies agreed within 0.13 meV per atom in nine of ten, but about one magnetic run in fifty ended in another state."}, "notes": ["A learned potential took the relaxation's first steps, and DFT finished it. No distortion of lower symmetry was looked for, except any that an order of spins or orbitals brings, so the crystal may be unstable against one.", "The hull is built from a list of measured and predicted phases of these elements, in the same method. Most of those were relaxed by a learned potential and then loosely by DFT, which in a few left the potential's cell as it was.", "The states at the Fermi level are averaged over about 0.1 eV.", "A label such as Ca1 counts that element's sites, in the structure's order.", "The formation energy is relative to fcc Ca, double hcp La and fcc Al.", "Our list of phases has no other structure of this formula, so none was compared."], "structure": {"cell": {"a": 3.732, "c": 9.94}, "sites": [["Ca", "1a", 0, 0, 0], ["Ca", "1b", 0.5, 0.5, 0.3084], ["La", "1a", 0, 0, 0.6216], ["Al", "1b", 0.5, 0.5, 0.8099]], "relaxed_in": "r²SCAN", "before_relaxation": {"source": "a calculated one from the Alexandria database", "space_group": "P4mm", "cell": {"a": 3.73, "c": 9.771}, "sites": [["Ca", "1a", 0, 0, 0], ["Ca", "1b", 0.5, 0.5, 0.307], ["La", "1a", 0, 0, 0.615], ["Al", "1b", 0.5, 0.5, 0.807]]}}, "values": {"formation_energy_eV_per_atom": -0.147, "energy_above_hull_meV_per_atom": 99, "cohesive_energy_eV_per_atom": 3.07, "band_gap_eV": 0.0, "states_at_fermi_level_per_eV_per_atom": 0.51, "unenhanced_sommerfeld_coefficient_mJ_per_K2_per_mol_of_atoms": 1.2, "density_g_per_cm3": 2.95, "volume_Å3_per_atom": 34.62, "magnetic_order": "none", "dimensions_of_bonding": 3, "is_polar": true, "nearest_neighbours_Å": {"La–Al": 3.24, "Ca–Al": 3.25, "Ca–Ca": 3.73}, "neighbours": {"Ca1": "4 Al at 3.25 Å, 8 Ca (4 at 3.73 and 4 at 4.05 Å) and 1 La at 3.76 Å", "Ca2": "8 Ca (4 at 3.73 and 4 at 4.05 Å) and 4 La at 4.08 Å [cuboctahedron]", "La": "4 Al at 3.24 Å, 4 La at 3.73 Å and 5 Ca (1 at 3.76 and 4 at 4.08 Å)", "Al": "4 La at 3.24 Å and 4 Ca at 3.25 Å"}, "shortest_distances_of_other_pairs_Å": {"Al–Al": 3.73}, "lowest_mixture_of_other_formulas": [{"formula": "CaLaAl", "space_group": "P6_3/mmc", "share_of_atoms": 0.75, "formation_energy_eV_per_atom": -0.328, "structure_is_from": "OQMD"}, {"formula": "Ca", "share_of_atoms": 0.25}], "energy_above_that_mixture_meV_per_atom": 99}, "notes_on_the_results": {"notes": ["No lower state came from starting with parallel or opposed spins."]}, "run_times": {"relaxation_and_ground_state": ["The learned potential PET-MAD, first guess at the structure, which DFT may not use (4 atoms): 16 s on 4 vCPUs (AMD EPYC).", "r²SCAN single point, 8 runs: from 4 s (4 atoms, 256 k-points, light settings) to 45 s (4 atoms, 72 k-points, spin-polarised) on 4 vCPUs, summing to 2.8 min.", "r²SCAN relaxation (4 atoms, 294 k-points, 6 steps): 11 s on 4 vCPUs (AMD EPYC).", "r²SCAN relaxation (4 atoms, 1,568 k-points, 4 steps): 19 s on 16 vCPUs (Intel Xeon).", "r²SCAN single point with band energies (4 atoms, 324 k-points, bands at 164 k-points): 26 s on 4 vCPUs (Intel Xeon).", "Together these used 20 vCPU-minutes."]}}